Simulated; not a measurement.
{"formula": "Cu3Te2", "space_group": "P4mm", "property": "Bader charges", "method": {"name": "r²SCAN, with Bader's analysis of the density", "program": "our DFT code", "known_error": "In our tests on over 100 crystals, our DFT code's and VASP's mean charges of an element differed by 0.01 e in the median, and by about 0.3 e at most, in perchlorates, where our DFT code's match a calculation with all the electrons."}, "notes": ["A Bader charge is not an oxidation state: in a salt it's usually smaller, and in an alloy it also counts how the atoms share the space.", "Our own script averages the atoms' charges, and gives any maximum of the density on a bond between two like atoms of a non-metal or metalloid to those atoms.", "Electrons between the atoms, as in an electride, count as an atom's unless the density has a maximum there.", "The values leave out spin–orbit coupling."], "values": {"mean_charges_e": {"Cu": 0.21, "Te": -0.31}, "mean_basin_volumes_Å3": {"Cu": 13.1, "Te": 29.3}}, "structure": {"cell": {"a": 4.049, "c": 5.98}, "sites": [["Cu", "1a", 0, 0, 0], ["Cu", "2c", 0.5, 0, 0.2784], ["Te", "1a", 0, 0, 0.5506], ["Te", "1b", 0.5, 0.5, 0.9834]], "relaxed_in": "r²SCAN", "starting_structure": "a calculated one from the Materials Project"}, "ground_state": {"method": "r²SCAN", "program": "our DFT code", "energy_above_hull_meV_per_atom": 39, "magnetic_order": "none"}, "notes_on_the_results": {"notes": ["The remaining notes are on the crystal's structure and ground state.", "Another structure of this formula, one built by analogy with a form of Cu₃Se₂, in space group P-42_1m, lies 27 meV per atom below the crystal."]}, "run_times": {"this_property": ["Our DFT code, r²SCAN single point with Bader charges (5 atoms, 864 k-points): 29 s on 4 vCPUs (Intel Xeon)."]}}